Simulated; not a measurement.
{"formula": "Ca2AgAl3", "space_group": "P6_3/mmc", "property": "Bader charges", "method": {"name": "r²SCAN, with Bader's analysis of the density", "program": "our DFT code", "known_error": "In our tests on over 100 crystals, our DFT code's and VASP's mean charges of an element differed by 0.01 e in the median, and by about 0.3 e at most, in perchlorates, where our DFT code's match a calculation with all the electrons."}, "notes": ["A Bader charge is not an oxidation state: in a salt it's usually smaller, and in an alloy it also counts how the atoms share the space.", "Our own script averages the atoms' charges, and gives any maximum of the density on a bond between two like atoms of a non-metal or metalloid to those atoms.", "Electrons between the atoms, as in an electride, count as an atom's unless the density has a maximum there."], "structure": {"cell": {"a": 5.669, "c": 9.067}, "sites": [["Ca", "4f", "1/3", "2/3", 0.0636], ["Ag", "2a", 0, 0, 0], ["Al", "6h", 0.8317, 0.6634, 0.25]], "relaxed_in": "r²SCAN", "starting_structure": "a calculated one from the Alexandria database"}, "values": {"mean_charges_e": {"Ca": 1.3, "Ag": -1.58, "Al": -0.34}, "mean_basin_volumes_Å3": {"Ca": 14.5, "Ag": 29.0, "Al": 22.7}}, "ground_state": {"method": "r²SCAN", "program": "our DFT code", "energy_above_hull_meV_per_atom": 0, "magnetic_order": "none"}, "run_times": {"this_property": ["Our DFT code, r²SCAN single point with Bader charges (12 atoms, 486 k-points): 26 s on 4 vCPUs (AMD EPYC)."]}}